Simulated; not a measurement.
{"formula": "Sr8Fe8O23", "space_group": "I4/mmm", "property": "optical response and colour of a metal", "method": {"name": "r²SCAN+U (U = 2.5 eV on Fe)", "program": "dft", "known_error": "In our tests on 21 metals, its reflectance near 633 nm missed the measured one by 4 percentage points in the median, but by 19 to 28 in copper, TiN and AuAl₂, and in an earlier test by 38 in VN."}, "notes": ["The spectrum is that of independent particles, without local fields or spin–orbit coupling. The free electrons' damping isn't calculated, but taken as 0.1 eV. The transitions between bands are smeared by 0.1 eV, and their lifetimes, which would smooth peaks and dips, are left out.", "A reflectance is a flat surface's at normal incidence, and the colour is that of its mirror reflection in daylight. They and ε are means over polarisations. The film is free-standing and has that mean ε, and the sunlight is AM1.5G. The sphere is far smaller than the wavelength, and a value for a range is a mean over photon energy. The dip is the lowest clear local minimum from 390 to 750 nm, and its place is only rough.", "These are the figures of the magnetic order that is given, and can change much with that order. The plasma energy and colour can be far off if the moments are false. Its magnetic order, with its orbitals, has less symmetry than the structure, and so adds to any difference between polarisations. Domains, or warmth, would average that part out.", "The lowest plasmon is taken as the first energy at which ε₁ rises through zero with an ε₂ under 2, or under 5 if that zero is sharp.", "The remaining notes are on the crystal's structure and ground state.", "r²SCAN+U can choose the wrong magnetic order, or give one to a crystal that really has none."], "caution": "The crystal's structure or ground state is in some doubt; see the notes after the results.", "values": {"unscreened_plasma_energy_of_free_electrons_eV": 1.82, "least_unscreened_plasma_energy_over_polarisations_eV": 1.43, "polarisation_of_plasmon_and_onset": "along c", "lowest_plasmon_eV": null, "interband_onset_eV": null, "reflectance_percent": {"450 nm": 27, "550 nm": 21, "633 nm": 23, "650 nm": 24}, "permittivity_at_633_nm": {"ε1": 4.3, "ε2": 4.9}, "dip_in_reflectance": {"wavelength_nm": 530, "reflectance_percent": 20}, "interband_ε2": {"0.5 eV": 18, "0.75 eV": 6.9, "1 eV": 6.2, "1.25 eV": 5.3, "1.5 eV": 5.0, "2 eV": 4.8, "3 eV": 7.2, "5 eV": 1.4}, "colour_CIELAB": {"L*": 54, "a*": 7, "b*": -8, "C*": 10}, "sunlight_absorbed_by_an_opaque_piece_percent": 72, "daylight_through_a_10_nm_film_percent": 64, "width_of_hyperbolic_range_eV": 0.0, "absorption_of_a_small_sphere_in_water_um2_per_um3": {"400 to 700 nm": 14, "700 to 1350 nm": 9.0}, "mean_interband_ε2_from_800_to_2500_nm": 7.2}, "structure": {"cell": {"a": 10.93, "c": 7.701}, "sites": [["Sr", "8i", 0.2516, 0, 0], ["Sr", "8j", 0.2416, 0.5, 0], ["Fe", "4d", 0, 0.5, 0.25], ["Fe", "4e", 0, 0, 0.2453], ["Fe", "8f", 0.25, 0.25, 0.25], ["O", "2a", 0, 0, 0], ["O", "4c", 0, 0.5, 0], ["O", "8h", 0.2382, 0.2382, 0], ["O", "16k", 0.1241, 0.6241, 0.25], ["O", "16m", 0.119, 0.119, 0.2791]], "relaxed_in": "r²SCAN+U (U = 2.5 eV on Fe)", "starting_structure": "a measured one from the Crystallography Open Database"}, "ground_state": {"method": "r²SCAN+U", "program": "dft", "energy_above_hull_meV_per_atom": 2, "magnetic_order": "ferrimagnetic", "kind_of_order_is_decided_in_this_method": false}, "notes_on_the_results": {"notes": ["The free electrons' plasma energy is 1.82 eV (1.4 across c and 2.4 along c). The plasmon is given for light polarised along c, where the crystal conducts best. That polarisation's ε₁ first rises through zero at 0.90 eV, but with an ε₂ of 3.5 that is too damped to count as a plasmon. With such a loss a zero counts only if its width is under a fifth of its energy, and this one's width is 0.40 eV. That polarisation has no plasmon up to 24 eV.", "Up to 8 eV, the mean ε₂ of the transitions between bands has local peaks of 18 at 0.5 eV, 7.4 at 3.2 eV and 2.7 at 6.2 eV. For light polarised along c, the ε₂ of the transitions between bands is already over 1 at 0.3 eV, the lowest energy that is looked at, so no onset is given.", "At 633 nm, depending on the polarisation, it reflects 25% across c and 20% along c, a contrast of 6 points by the unrounded values.", "Between 0.5 and 5 eV, a small sphere of it in water absorbs with its most prominent peak at 4.05 eV, where its cross-section for each volume is 66 μm² per μm³ and ε is −1.1 + 3.3i for the polarisation that absorbs most. The sphere's plasmon needs ε₁ near −3.5 and a small ε₂.", "From 3.63 eV to 4.29 eV, ε₁ is negative for one polarisation and positive for another, and that is the widest of several such stretches. But to count as hyperbolic it has to be larger in size than ε₂ in both, and no such range is 0.05 eV wide. Within that stretch it comes nearest at 4.21 eV, where ε is 0.58 + 2.9i across c and −0.42 + 2.2i along c.", "The remaining notes are on the crystal's structure and ground state.", "The magnetic order is undecided, since the states that were compared may fill their orbitals differently.", "The Fe ions lie on a symmetry axis and, by a rough count from the net moment, may have their d level partly filled, and no run started from a Jahn–Teller distortion that alternates from ion to ion. So r²SCAN+U could have missed a gap that needs such a distortion, or an order of the orbitals or charges.", "In its magnetic order, a distortion shifts atoms by up to 0.02 Å, which is averaged out in the structure that is given.", "The crystal comes out as a metal with its U, which suits insulators: a U favours moments, and an order of charges or orbitals that would open a gap can be missed."]}, "run_times": {"this_property": ["r²SCAN+U single point with independent-particle optics (39 atoms, 256 k-points, 228 empty bands, spin-polarised): 8.5 h on 16 vCPUs (AMD EPYC)."]}}